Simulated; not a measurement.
{"formula": "Y4Mg3Ru2", "space_group": "P2/m", "property": "surface energy and work function", "of": {"face": "(1 0 -1)", "termination": "half a plane of Mg, with YMg at 1.38 Å beneath it as cut"}, "method": {"name": "r²SCAN on a slab", "program": "dft", "known_error": "In our r²SCAN tests, work functions were 0.2 eV too low on average and up to 0.7 (37 faces of 16 crystals), and five elements' mean surface energies within 21% of measurement; compounds' are untested."}, "notes": ["The surface stress is rough: in our test on one face of a metal, it went from 0.8 to 1.9 N/m with the mesh and the thickness.", "The cut leaves half of one plane on each side, and a face that ends in a whole plane can have very different values.", "The cut breaks 22.4 Y–Mg (3.19 to 3.62 Å), 2.8 Mg–Mg (3.18 Å) and 2.8 Mg–Ru (3.06 Å) bonds per nm², for the two new faces together.", "The slab is bare and stoichiometric. A learned potential (PET-OMat) chose its cut and starting positions, from which r²SCAN relaxed it. A reconstruction may have been missed, and no other thickness was tried."], "values": {"surface_energy_J_per_m2": 0.81, "work_function_eV": 3.28, "tensile_surface_stress_averaged_over_directions_N_per_m": 0.1, "outer_atoms_move_out_from_slab_middle_A": {"Mg": -0.07}}, "structure": {"cell": {"a": 7.357, "b": 3.991, "c": 8.156, "beta": 109.68}, "sites": [["Y", "2m", 0.091, 0, 0.7331], ["Y", "2m", 0.402, 0, 0.1866], ["Mg", "1b", 0, 0.5, 0], ["Mg", "2n", 0.2875, 0.5, 0.5085], ["Ru", "2n", 0.3487, 0.5, 0.8749]], "relaxed_in": "r²SCAN", "starting_structure": "a calculated one, made by putting other elements into a structure from the Materials Project or the Crystallography Open Database and relaxing it with the learned potential PET-OMat", "slab": {"atoms": 54, "thickness_A": 18.9, "surface_cell": {"a": 3.99, "b": 17.91, "gamma": 90.0}}}, "ground_state": {"method": "r²SCAN", "program": "dft", "energy_above_hull_meV_per_atom": 58, "magnetic_order": "none"}, "notes_on_the_results": {"notes": ["Another cut of this face gives 0.81 J/m², as the mean of its two sides."]}, "run_times": {"this_property": ["The learned potential PET-OMat, first guess at the structure, which DFT may not use (9 atoms): 8 s on 4 vCPUs (Intel Xeon).", "The learned potential PET-OMat, screening and relaxations of candidate slabs, 3 runs (at most 112 atoms): from 42 s (1 face) to 4.7 min (14 faces) on 16 vCPUs (AMD EPYC), summing to 6.1 min.", "r²SCAN relaxation in a fixed cell, 5 runs (cell with vacuum): from 39 s (18 atoms, 50 k-points, 7 steps) to 3.6 min (54 atoms, 30 k-points, 7 steps) on 16 vCPUs (Intel Xeon), summing to 9.6 min.", "r²SCAN single point, 10 runs: from 28 s (9 atoms, 1,078 k-points) to 3.2 min (54 atoms, 56 k-points, cell with vacuum) on 16 vCPUs, summing to 11 min.", "Together these used 7.1 vCPU-hours.", "These runs were for 5 cuts of its faces together."]}}